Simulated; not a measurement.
{"formula": "Sc6Ni7Al16", "space_group": "Fm-3m", "property": "electric field gradients and quadrupole couplings", "method": {"name": "r²SCAN", "program": "our DFT code", "known_error": "In our tests on 74 crystals, none a known magnet or with a U, 83 quadrupole couplings lay typically 10% from the measured ones, but small ones can be far off, and in four salts with nearly degenerate d orbitals Fe's Mössbauer splittings were mostly 1.6 to 3 times too large."}, "notes": ["The gradients are for atoms at rest. Vzz is the tensor's principal value of largest size. A coupling is the size of eQVzz/h, for the isotope's tabulated quadrupole moment Q (Stone, IAEA, INDC(NDS)-0833, 2021). A site's number counts its element's sites in the structure's order.", "The gradients are those of the magnetic state, whose order, uneven filling of the orbitals or slight distortion can give a site a gradient or an asymmetry that the structure's symmetry forbids. Where it makes a site's atoms differ, the largest is given. An NQR line leaves out the hyperfine field of that order, which would split it."], "caution": "Some of these results are doubtful; see the notes after them.", "structure": {"cell": {"a": 12.036}, "sites": [["Sc", "24e", 0.3034, 0, 0], ["Ni", "4a", 0, 0, 0], ["Ni", "24d", 0, 0.25, 0.25], ["Al", "32f", 0.1191, 0.1191, 0.1191], ["Al", "32f", 0.3328, 0.3328, 0.3328]], "relaxed_in": "r²SCAN", "starting_structure": "a calculated one from the Materials Project"}, "values": {"sites": {"Sc": {"Vzz_1e21_V_per_m2": 3.8, "asymmetry": 0.0, "isotope": "45Sc", "quadrupole_coupling_size_MHz": 20.2, "highest_NQR_line_MHz": 4.34}, "Ni1": {"Vzz_1e21_V_per_m2": 0.0}, "Ni2": {"Vzz_1e21_V_per_m2": 3.1, "asymmetry": 0.92, "isotope": "61Ni", "quadrupole_coupling_size_MHz": 12.1, "highest_NQR_line_MHz": 6.87}, "Al1": {"Vzz_1e21_V_per_m2": -0.18, "asymmetry": 0.0, "Vzz_axis": "along ⟨111⟩ (towards a neighbouring Ni)", "isotope": "27Al", "quadrupole_coupling_size_MHz": 0.622, "highest_NQR_line_MHz": 0.187}, "Al2": {"Vzz_1e21_V_per_m2": 0.98, "asymmetry": 0.0, "Vzz_axis": "along ⟨111⟩", "isotope": "27Al", "quadrupole_coupling_size_MHz": 3.46, "highest_NQR_line_MHz": 1.04}}}, "ground_state": {"method": "r²SCAN", "program": "our DFT code", "energy_above_hull_meV_per_atom": 12, "magnetic_order": "ferromagnetic", "kind_of_order_is_decided_in_this_method": false}, "notes_on_the_results": {"notes": ["By Löwdin's projections, Al1's p orbital along the axis of Vzz holds 0.76 electrons, and the two across it 0.82 each on average; Al2's p orbital along the axis of Vzz holds 0.84 electrons, and the two across it 0.85 each on average. These counts move charge from anions to cations, so they compare only between sites with like neighbours, and to about 0.03 electron. In our tests an imbalance of under 0.2 electron followed the gradient poorly.", "The gradient at Ni2 is less sure than the known error says. In our repeats of gradients over 0.3 × 10²¹ V/m² that passed our other checks, our DFT code's and VASP's sizes differed by over a quarter at 17 of 48 sites of Ni and 12 of 44 of Ir, against 4% of all others.", "At Sc and Ni2, a coarser mesh of k-points may change the gradient by up to a quarter, or by 0.04 × 10²¹ V/m² where it is small.", "Where the asymmetry is near 1, Vzz's sign and axis say little.", "The remaining notes are on the crystal's structure and ground state.", "The magnetic order is undecided, since the lowest states are too close to rank with confidence. DFT often gives a metal weak moments that the real one lacks, so this one's may not be real."]}, "run_times": {"this_property": ["Our DFT code, r²SCAN single point with electric field gradients, 2 runs (29 atoms, spin-polarised): 26 s (5×5×5 k-mesh) and 41 s (6×6×6 k-mesh) on 16 vCPUs (AMD EPYC).", "Our DFT code, r²SCAN single point (29 atoms, 6×6×6 k-mesh, spin-polarised): 44 s on 16 vCPUs (AMD EPYC).", "Together these used 30 vCPU-minutes."]}}